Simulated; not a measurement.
{"formula": "GdURu2", "space_group": "P4/mmm", "property": "orbital make-up of the electronic states", "method": {"name": "r²SCAN, with Löwdin's projections of the states", "program": "our DFT code", "known_error": "In our tests on 61 crystals, our DFT code and VASP agreed within 0.05 eV on a centre and 1 point on a share nine times in ten, but another choice of orbitals often changes a share by 10 to 60% of itself, and typically moves a centre by 0.1 eV, or by 0.3 for an early metal's d and 0.7 for a metal's p."}, "notes": ["Our DFT code projects the states on free atoms' orbitals, made orthogonal by Löwdin's method, and our own script averages over energy, so counts and shares are approximate.", "A shell's centre is the mean energy of the middle 80% of its filled states, over all its element's atoms, and its marks are the means around their 10% and 90% points. Its count includes its share of the bonds, so a formally empty shell has one too.", "r²SCAN puts Gd's filled 4f states about 3 eV too high, and its empty ones too low.", "Energies are from the Fermi level, and states are counted down to −12 eV, or −17 for Gd 5d and U 6d. A shell may have gaps between its marks, so its centre is a mean and needn't be a level. Weight in a distant band can pull a mark far out, and the centre too.", "In reality the 5f states of U are much changed by spin–orbit coupling and by correlation, which are left out, so their figures are only a rough guide.", "Densities of states are of both spins, and are converged to about 5%, except beside narrow peaks and in dips. Those at the Fermi level are averaged over about 0.1 eV, so beside a steep edge they take in its tail.", "The rest of the states lies in shells that aren't named, such as most elements' outer s, or in no orbital, as between the atoms. Most metals' empty p shells aren't projected on, so their neighbours' counts and shares take in part of that weight.", "The d shells of Gd and U are wide enough to take in part of the neighbours' states, so their weight in the filled states and at the Fermi level can be too high.", "These states are calculated without spin–orbit coupling, which would split Gd 4f.", "The remaining notes are on the crystal's structure and ground state.", "A partly filled 5f shell has several states in r²SCAN, and a calculation can end in one that is up to 0.1 eV per atom above the lowest, with another gap and another ranking of the magnetic orders. In our tests, r²SCAN's volumes for metals with moments on uranium ran from 4% too small to 7% too large.", "DFT can miss strong correlation in the 5f bands of uranium, so the real states at the Fermi level may be quite different.", "r²SCAN can give a metal moments that are too large, or that the real one lacks, and can choose the wrong order."], "caution": "The crystal's structure or ground state is in some doubt; see the notes after the results.", "values": {"filled_shells": {"Gd 5d": {"electrons_per_atom": 2.0, "centre_eV": -2.16, "lower_mark_eV": -3.8, "upper_mark_eV": -0.4}, "Gd 4f": {"electrons_per_atom": 7.0, "centre_eV": -5.1, "lower_mark_eV": -5.2, "upper_mark_eV": -5.0}, "U 6d": {"electrons_per_atom": 2.8, "centre_eV": -3.2, "lower_mark_eV": -4.4, "upper_mark_eV": -1.1}, "U 5f": {"electrons_per_atom": 2.9, "centre_eV": -1.31, "lower_mark_eV": -3.3, "upper_mark_eV": -0.3}, "Ru 4d": {"electrons_per_atom": 7.2, "centre_eV": -2.48, "lower_mark_eV": -3.9, "upper_mark_eV": -1.1}}, "states_at_the_fermi_level_per_eV_per_atom": 0.62, "mean_states_per_eV_per_atom_in_ranges_from_the_fermi_level": {"−1.5 to 0 eV": 0.97, "−0.3 to 0 eV": 0.64, "0 to 0.3 eV": 0.86, "0 to 1.5 eV": 1.57}, "shares_at_the_fermi_level_percent": {"U 5f": 38, "Ru 4d": 28, "Gd 5d": 16, "U 6d": 7, "Gd 4f": 1, "the rest": 10}, "states_at_the_fermi_level_per_eV_per_atom_of_its_element": {"Gd 5d": 0.4, "Gd 4f": 0.027, "U 6d": 0.18, "U 5f": 0.95, "Ru 4d": 0.34}}, "structure": {"cell": {"a": 3.348, "c": 7.068}, "sites": [["Gd", "1a", 0, 0, 0], ["U", "1b", 0, 0, 0.5], ["Ru", "2h", 0.5, 0.5, 0.2875]], "relaxed_in": "r²SCAN", "starting_structure": "a calculated one from the Alexandria database"}, "ground_state": {"method": "r²SCAN", "program": "our DFT code", "energy_above_hull_meV_per_atom": 86, "magnetic_order": "ferromagnetic"}, "notes_on_the_results": {"notes": ["Within 1.5 eV of the Fermi level the density of states, per eV and atom and averaged over about 0.1 eV, is highest (2.91) at +1.30 eV. Within 1.5 eV of the Fermi level it is lowest (0.59) at −0.05 eV.", "The remaining notes are on the crystal's structure and ground state.", "The ground state's moments on uranium are the spins alone, without the orbital moments that spin–orbit coupling brings. The real moments on uranium, and their order, may be quite different, and in many such metals they vanish."]}, "run_times": {"this_property": ["Our DFT code, r²SCAN single point with density of states (4 atoms, 605 k-points, 4,000-point k-mesh for the density of states, spin-polarised): 40 s on 16 vCPUs (Intel Xeon)."]}}